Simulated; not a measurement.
{"formula": "SrGa2SiO6", "space_group": "C2/c", "property": "band gap", "method": {"name": "HSE06, without phonons or spin–orbit coupling, but for the values that name the coupling", "program": "dft"}, "notes": ["Coordinates of k are in the reciprocal axes of the conventional cell."], "structure": {"cell": {"a": 10.844, "b": 9.171, "c": 6.293, "beta": 119.79}, "sites": [["Sr", "4e", 0, 0.1854, 0.25], ["Ga", "8f", 0.2015, 0.4411, 0.1553], ["Si", "4e", 0, 0.8126, 0.25], ["O", "8f", 0.0969, 0.2784, 0.9961], ["O", "8f", 0.1022, 0.0854, 0.691], ["O", "8f", 0.1717, 0.4245, 0.4202]], "relaxed_in": "r²SCAN", "starting_structure": "a calculated one from the Alexandria database"}, "values": {"band_gap_eV": 4.83, "gap_type": "indirect", "valence_top_at": "zone-boundary point k = (1, 0, 0)", "conduction_bottom_at": "Γ", "least_direct_gap_eV": 5.02, "least_direct_gap_at": "Γ", "band_gap_with_spin_orbit_eV": 4.83}, "ground_state": {"method": "r²SCAN", "program": "dft", "energy_above_hull_meV_per_atom": 60, "band_gap_eV": 3.64, "magnetic_order": "none"}, "notes_on_the_results": {"notes": ["Spin–orbit coupling doesn't change the gap in r²SCAN on this structure, and so is taken not to change HSE06's."], "on_the_method": {"known_error": "In our tests on crystals other than halides to which it gave 4 to 6 eV, HSE06 missed 14 measured band gaps by 0.4 eV on average, nearly always too narrow, and 28 edges of absorption by as much, either way."}}, "run_times": {"this_property": ["HSE06 single point with band energies (20 atoms, 3×3×3 k-mesh, bands at 5 k-points): 26 s on 16 vCPUs (AMD EPYC).", "r²SCAN+SOC single point with band energies (20 atoms, 36 k-points, with a search for the band edges over many further k-points): 14 s on 16 vCPUs (AMD EPYC).", "Together these used 11 vCPU-minutes.", "Of these, the runs added for a study of the band edges with spin–orbit coupling (methods run: r²SCAN+SOC) used 3.7 vCPU-minutes.", "A calculation may also rest on runs that weren't added for it."]}}